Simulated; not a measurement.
{"material": "amorphous SiO₂/largely crystalline HfO₂ with an oxide layer of 75% Y and 25% Ge", "family": "dipole layers between amorphous silica and largely crystalline hafnia", "design": {"dopant": "Y", "codopant": "Ge", "share": 25}, "added_cations_1e14_per_cm2": {"Ge": 1.81, "Y": 5.44}, "method": "Learned potentials made this structure. NEP89 quenched the two films, and PET-MAD relaxed them, and then, with every mass set to 25 u, melted the middle of the stack at 5000 K, held it at 3200 K for 4.5 ps, cooled it to 1400 K in 9 ps and then to 100 K, and relaxed it. r²SCAN at 500 eV (PAW, Γ point, dipole correction) then relaxed it for up to 12 steps, towards 0.12 eV/Å. Atoms tagged 0 stayed where the potentials put them, and those tagged 2 moved as one body. The undoped stacks' and crystalline oxides' values were calculated beforehand in the DFT code, with the same PAW files. A threshold shift is the vacuum step of a blank, which is the same stack with a layer of HfO₂, less this stack's.", "check_against_measurements": "This method missed its check: for six elements, differences between mean shifts were 0.32 V off, where 0.25 was allowed and predicting no change gives 0.44. That supports a large change's direction, and not its size. The other quantities are unchecked. No measured shift was compared for Ge. Measured with Y alone, in other stacks: −0.14 V for 0.1 nm of its oxide, and −0.22 V for 0.7 nm (Zheng et al., IEEE Transactions on Electron Devices, 2022).", "limits": "There is no silicon channel, gate metal or fixed charge, and the layer was put at the interface by hand. The potentials have no explicit long-range electrostatics. PET-MAD's energies favour large dipoles more than r²SCAN's do, so it probably exaggerates differences between layers. The slab's free faces can set its gap. The melt's height is fixed by an assumed volume for each oxide, which the added thickness mostly repeats.", "note": "This is one small glass. Its step scatters from glass to glass by 0.6 to 1.2 V, depending on the layer, so only the mean of many is a prediction. A state's shares are as the DFT code divides it among the atoms, and another division would give other shares.", "zero_of_the_shifts": "The blank only adds HfO₂ to HfO₂, which should shift nothing, yet its vacuum step lies 0.26 ± 0.05 V from that of the stack with no layer, for an unknown cause. So the zero of these shifts is unsure by about that much, and those from the blank were mostly more negative than the measured ones.", "threshold_shift_of_all_cells_V": {"mean": -0.322, "standard_error": 0.075, "cells": 128, "mean_from_the_stack_with_no_layer": -0.057}, "r2SCAN": {"vacuum_step_hafnia_less_silica_eV": -1.24, "slab_gap_eV": 4.384, "highest_filled_state_shares": {"O": 0.95, "Si": 0.04, "Hf": 0.0, "Y": 0.01, "Ge": 0.0}, "lowest_empty_state_shares": {"O": 0.45, "Si": 0.01, "Hf": 0.48, "Y": 0.05, "Ge": 0.02}, "threshold_shift_V": -0.32, "largest_force_left_eV_per_angstrom": 0.281, "dopants": {"Ge": {"effective_coordination_number": 4.42, "oxygen_bond_angstrom": 1.783, "share_of_its_oxygens_on_Si": 0.33, "share_of_its_oxygens_on_Hf": 0.67}, "Y": {"effective_coordination_number": 5.34, "oxygen_bond_angstrom": 2.282, "share_of_its_oxygens_on_Si": 0.61, "share_of_its_oxygens_on_Hf": 0.48}}, "Si_O_Si_bridges": 39, "oxygens_on_one_Si": 18, "O_O_bonds": 0}, "structure_from_the_learned_potentials": {"cell_angstrom": [10.5, 10.5, 29.0], "elements": "O O Si O O O O Si Si O O Si O O O Si O O Si Si Si O O Si O O O Si O O Si Si O O O O O Si Si O O O Si Si O O Si O O Si O O O O O O O O O Si O Si Si O O O O Si Si O O Si O Hf O Hf O Hf Hf O O Hf Hf O O O O Hf O O O O O O O Hf O Hf O Hf O Hf O O Hf O O Hf O O O Hf O Hf O O O O O Hf O O O Hf O O O O Hf Hf O Hf Hf Hf O O O Hf O O O O O Hf O O Y O Ge O O Y O O Y O O O Y O O O Ge Y Y", "tags": "011101000101001110010010000011001100010010101110111010100001101011110111112211121121222211222112111112122111222222221111121112121221121222211222111111111111111111111", "positions_angstrom": [[2.293, 9.936, 7.16], [8.032, 0.262, 10.087], [6.097, 6.167, 12.458], [5.003, 9.495, 18.105], [10.026, 10.475, 7.365], [1.105, 6.251, 12.569], [7.614, 9.796, 6.056], [3.198, 8.731, 6.566], [0.568, 2.601, 8.633], [2.464, 1.576, 15.861], [9.346, 1.275, 5.268], [5.31, 2.49, 10.119], [1.461, 1.271, 8.641], [9.196, 4.045, 5.4], [0.439, 10.217, 14.232], [6.94, 6.596, 9.58], [9.905, 9.969, 20.126], [6.15, 9.936, 8.212], [1.002, 10.329, 8.06], [7.443, 4.239, 10.997], [3.392, 6.002, 7.442], [3.493, 7.612, 7.719], [7.562, 8.098, 9.458], [0.441, 7.893, 5.766], [5.853, 1.203, 6.25], [0.282, 7.858, 7.407], [1.754, 5.787, 7.508], [6.083, 5.442, 6.707], [4.052, 8.156, 13.148], [5.784, 9.482, 10.815], [0.398, 6.431, 8.217], [9.341, 2.633, 6.189], [8.03, 5.415, 10.025], [3.701, 2.784, 9.999], [2.081, 8.043, 5.494], [0.166, 2.857, 7.091], [4.703, 9.292, 6.084], [2.951, 4.145, 9.621], [6.062, 10.117, 6.596], [10.09, 9.16, 5.184], [2.761, 5.276, 10.782], [6.029, 2.026, 8.711], [8.803, 4.786, 16.13], [9.2, 10.286, 5.96], [0.844, 9.483, 9.436], [1.412, 3.795, 9.263], [1.258, 9.12, 10.936], [9.614, 5.577, 7.622], [9.904, 1.055, 11.875], [2.838, 2.312, 14.444], [9.756, 2.252, 9.491], [6.267, 6.156, 8.15], [7.244, 4.942, 12.484], [4.55, 5.86, 6.241], [2.044, 10.37, 11.756], [10.116, 6.56, 5.254], [7.469, 5.895, 5.934], [5.995, 3.833, 6.711], [8.076, 2.392, 7.169], [6.872, 9.611, 9.664], [4.878, 5.389, 13.202], [9.087, 5.544, 6.045], [8.926, 1.508, 10.649], [3.85, 4.76, 8.412], [10.497, 8.764, 11.858], [2.313, 7.884, 10.884], [5.936, 6.608, 10.903], [1.623, 6.411, 11.034], [6.465, 2.39, 7.193], [5.961, 3.949, 10.429], [0.489, 6.411, 9.826], [5.302, 8.2, 14.194], [6.497, 4.653, 19.889], [8.067, 1.069, 19.701], [4.621, 0.613, 21.806], [8.113, 1.875, 23.385], [0.521, 0.055, 17.793], [1.34, 6.19, 19.756], [4.669, 5.8, 19.668], [6.359, 3.026, 23.814], [8.024, 2.722, 18.396], [3.622, 7.745, 17.193], [9.859, 4.46, 22.283], [7.817, 7.869, 18.405], [4.62, 5.863, 21.801], [9.866, 0.584, 23.759], [1.11, 0.618, 21.802], [4.615, 7.122, 23.382], [1.385, 7.7, 14.892], [9.963, 8.519, 16.337], [9.869, 8.276, 23.812], [8.116, 8.591, 21.999], [4.618, 8.59, 21.994], [8.13, 10.434, 18.125], [7.437, 4.493, 15.374], [4.614, 1.875, 23.385], [6.395, 9.816, 20.145], [0.664, 6.687, 16.605], [4.524, 4.455, 18.112], [6.012, 3.092, 18.237], [5.461, 1.562, 11.389], [1.111, 1.875, 23.384], [10.074, 7.247, 19.307], [1.11, 3.342, 21.993], [1.112, 7.126, 23.379], [2.778, 10.354, 20.085], [9.781, 4.794, 20.139], [9.942, 3.526, 18.502], [6.37, 0.584, 23.757], [4.613, 3.337, 21.99], [2.863, 5.833, 23.744], [9.866, 9.712, 22.286], [8.109, 5.868, 21.802], [2.862, 4.456, 22.28], [8.111, 3.341, 21.995], [1.105, 5.866, 21.799], [1.68, 2.122, 13.312], [1.593, 8.183, 17.579], [1.324, 2.56, 18.578], [9.526, 9.042, 18.282], [3.067, 7.124, 19.286], [2.863, 8.273, 23.81], [9.838, 2.026, 19.972], [4.647, 0.443, 19.624], [6.325, 7.152, 20.277], [6.364, 5.833, 23.758], [2.635, 6.048, 16.368], [6.363, 8.274, 23.816], [1.239, 9.749, 16.089], [6.369, 9.708, 22.288], [8.121, 0.617, 21.804], [0.982, 0.845, 19.623], [8.145, 6.121, 19.604], [6.362, 4.46, 22.285], [5.79, 2.516, 16.276], [9.861, 3.027, 23.812], [2.863, 0.584, 23.753], [8.115, 7.123, 23.386], [2.862, 3.024, 23.81], [5.302, 7.01, 18.081], [0.963, 5.156, 18.052], [1.116, 8.592, 21.988], [9.86, 5.834, 23.754], [2.866, 9.708, 22.285], [3.203, 9.48, 16.137], [8.575, 5.277, 17.747], [2.689, 3.636, 17.258], [9.676, 5.98, 15.347], [0.805, 0.674, 12.816], [8.138, 2.813, 11.269], [5.641, 9.768, 14.417], [4.719, 0.573, 16.084], [4.273, 1.64, 13.996], [2.832, 4.765, 20.212], [3.016, 6.28, 14.09], [6.573, 7.399, 13.442], [4.247, 1.728, 18.16], [4.746, 7.339, 15.457], [4.559, 10.336, 12.281], [9.872, 3.592, 16.439], [6.147, 1.846, 19.848], [3.2, 3.864, 14.835], [6.217, 8.375, 18.958], [10.167, 7.71, 13.666], [5.768, 3.642, 14.392]]}, "structure_after_r2SCAN": {"cell_angstrom": [10.5, 10.5, 29.0], "elements": "O O Si O O O O Si Si O O Si O O O Si O O Si Si Si O O Si O O O Si O O Si Si O O O O O Si Si O O O Si Si O O Si O O Si O O O O O O O O O Si O Si Si O O O O Si Si O O Si O Hf O Hf O Hf Hf O O Hf Hf O O O O Hf O O O O O O O Hf O Hf O Hf O Hf O O Hf O O Hf O O O Hf O Hf O O O O O Hf O O O Hf O O O O Hf Hf O Hf Hf Hf O O O Hf O O O O O Hf O O Y O Ge O O Y O O Y O O O Y O O O Ge Y Y", "tags": "011101000101001110010010000011001100010010101110111010100001101011110111112211121121222211222112111112122111222222221111121112121221121222211222111111111111111111111", "positions_angstrom": [[2.293, 9.936, 7.16], [7.997, 0.317, 9.969], [6.158, 6.184, 12.39], [4.763, 9.298, 17.737], [10.026, 10.475, 7.365], [1.019, 6.022, 12.426], [7.614, 9.796, 6.056], [3.198, 8.731, 6.566], [0.568, 2.601, 8.633], [2.336, 1.745, 15.618], [9.346, 1.275, 5.268], [5.379, 2.518, 10.151], [1.461, 1.271, 8.641], [9.196, 4.045, 5.4], [0.287, 10.413, 14.132], [6.985, 6.637, 9.528], [9.667, 9.723, 19.773], [6.15, 9.936, 8.212], [1.002, 10.329, 8.06], [7.529, 4.319, 10.92], [3.392, 6.002, 7.442], [3.493, 7.612, 7.719], [7.621, 8.131, 9.408], [0.441, 7.893, 5.766], [5.853, 1.203, 6.25], [0.282, 7.858, 7.407], [1.754, 5.787, 7.508], [6.083, 5.442, 6.707], [4.04, 8.054, 12.88], [5.807, 9.512, 10.768], [0.398, 6.431, 8.217], [9.341, 2.633, 6.189], [8.095, 5.455, 9.898], [3.765, 2.785, 10.033], [2.081, 8.043, 5.494], [0.166, 2.857, 7.091], [4.703, 9.292, 6.084], [2.985, 4.118, 9.622], [6.062, 10.117, 6.596], [10.09, 9.16, 5.184], [2.818, 5.282, 10.75], [6.029, 2.026, 8.711], [8.609, 4.468, 15.77], [9.2, 10.286, 5.96], [0.814, 9.465, 9.419], [1.446, 3.764, 9.279], [1.129, 9.046, 10.931], [9.614, 5.577, 7.622], [9.777, 0.952, 11.753], [2.673, 2.36, 14.158], [9.736, 2.295, 9.449], [6.267, 6.156, 8.15], [7.463, 5.137, 12.352], [4.55, 5.86, 6.241], [1.895, 10.308, 11.744], [10.116, 6.56, 5.254], [7.469, 5.895, 5.934], [5.995, 3.833, 6.711], [8.076, 2.392, 7.169], [6.898, 9.621, 9.627], [4.971, 5.311, 13.041], [9.087, 5.544, 6.045], [8.867, 1.543, 10.564], [3.85, 4.76, 8.412], [10.357, 8.594, 11.788], [2.227, 7.841, 10.876], [5.996, 6.66, 10.842], [1.608, 6.342, 10.963], [6.465, 2.39, 7.193], [6.024, 3.992, 10.424], [0.452, 6.348, 9.805], [5.18, 8.162, 14.035], [6.278, 4.404, 19.546], [7.851, 0.8, 19.306], [4.391, 0.378, 21.411], [7.883, 1.64, 22.99], [0.274, -0.285, 17.458], [1.129, 6.098, 19.358], [4.477, 5.591, 19.299], [6.129, 2.791, 23.419], [7.811, 2.468, 17.999], [3.311, 7.597, 16.992], [9.629, 4.226, 21.888], [7.573, 7.582, 17.993], [4.39, 5.628, 21.406], [9.636, 0.35, 23.364], [0.879, 0.384, 21.407], [4.385, 6.888, 22.988], [1.107, 7.516, 14.601], [9.672, 8.151, 16.028], [9.638, 8.041, 23.417], [7.886, 8.356, 21.604], [4.387, 8.355, 21.599], [7.936, 10.129, 17.77], [7.241, 4.155, 15.044], [4.383, 1.64, 22.99], [6.171, 9.569, 19.758], [0.421, 6.339, 16.233], [4.4, 4.28, 17.734], [5.816, 2.862, 17.885], [5.538, 1.645, 11.477], [0.88, 1.641, 22.989], [9.724, 7.004, 19.215], [0.88, 3.108, 21.598], [0.882, 6.891, 22.984], [2.552, 10.094, 19.696], [9.501, 4.501, 19.768], [9.732, 3.261, 18.158], [6.139, 0.35, 23.362], [4.382, 3.102, 21.596], [2.632, 5.598, 23.35], [9.635, 9.478, 21.891], [7.878, 5.634, 21.407], [2.631, 4.221, 21.885], [7.88, 3.107, 21.6], [0.874, 5.631, 21.404], [1.476, 2.268, 13.056], [1.153, 7.676, 17.531], [1.108, 2.295, 18.274], [9.301, 8.702, 18.0], [2.932, 7.01, 19.058], [2.633, 8.038, 23.416], [9.61, 1.753, 19.59], [4.42, 0.219, 19.271], [6.108, 6.924, 19.905], [6.133, 5.598, 23.363], [2.433, 5.878, 16.066], [6.133, 8.04, 23.421], [0.813, 9.41, 15.708], [6.138, 9.474, 21.893], [7.891, 0.383, 21.409], [0.751, 0.571, 19.249], [7.924, 5.872, 19.261], [6.131, 4.225, 21.89], [5.542, 2.268, 15.941], [9.63, 2.792, 23.417], [2.633, 0.349, 23.358], [7.884, 6.888, 22.992], [2.632, 2.79, 23.415], [5.043, 6.818, 17.715], [0.731, 4.923, 17.748], [0.885, 8.358, 21.594], [9.629, 5.6, 23.36], [2.636, 9.474, 21.89], [2.76, 9.326, 16.02], [8.444, 5.06, 17.347], [2.508, 3.458, 17.114], [9.47, 5.63, 14.927], [0.687, 0.756, 12.694], [8.165, 2.874, 11.223], [5.422, 9.739, 14.261], [4.314, 0.451, 15.839], [3.966, 1.457, 13.707], [2.604, 4.584, 19.769], [2.997, 6.147, 13.859], [6.55, 7.408, 13.418], [3.98, 1.574, 17.887], [4.49, 7.329, 15.242], [4.445, 10.289, 12.135], [9.706, 3.308, 16.085], [5.947, 1.588, 19.47], [3.22, 3.864, 14.377], [6.001, 8.145, 18.567], [9.844, 7.202, 13.306], [5.601, 3.314, 14.0]]}, "run_times": ["melt and quench of 2 cells with the learned potential PET-MAD, 64 runs (165 atoms): 2,286 to 6,324 s each on 4 vCPUs (AMD EPYC, Intel Xeon).", "r²SCAN relaxation, 128 runs (165 atoms): 93 to 1,275 s each on 16 vCPUs (AMD EPYC, Intel Xeon).", "HSE06 single point, 4 runs (165 atoms): 415 to 929 s each on 16 vCPUs (AMD EPYC, Intel Xeon)."]}